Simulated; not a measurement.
{"formula": "Na6SeO6", "space_group": "R-3", "property": "effective masses", "method": {"name": "r²SCAN without spin–orbit coupling or phonons, as the bare bands' conductivity masses, averaged over each edge's carriers at 300 K", "program": "The DFT code and BoltzTraP2 26.3.1", "known_error": "We have no test on bands as narrow as its holes', whose masses depend strongly on the functional, and whose real carriers often hop as small polarons, while in our tests the electrons' masses of 12 semiconductors were 8% off HSE06's."}, "notes": ["A carrier's mass is the harmonic mean over directions.", "The distance to the next band is the least at one k-point, among the states within 0.1 eV of the edge.", "Coordinates of k are in the reciprocal axes of the conventional cell.", "The remaining notes are on the crystal's structure and ground state.", "The gap in r²SCAN is typically 20 to 30% too narrow, by our tests."], "structure": {"cell": {"a": 8.834, "c": 7.121}, "sites": [["Na", "18f", 0.0512, 0.2627, 0.6697], ["Se", "3a", 0, 0, 0], ["O", "18f", 0.0431, 0.1883, 0.1514]], "relaxed_in": "r²SCAN", "starting_structure": "a calculated one, made by putting other elements into a structure from the Materials Project or the Crystallography Open Database and relaxing it with the learned potential PET-OMat"}, "values": {"electron_mass_mₑ": 0.43, "electron_masses_by_direction_mₑ": {"in the ab plane": 0.46, "along c": 0.38}, "electron_density_of_states_mass_mₑ": 0.42, "effective_density_of_conduction_states_at_300_K_per_cm3": 6.8e+18, "conduction_bottom_at": "Γ", "distance_to_the_next_conduction_band_eV": 2.88, "hole_mass_mₑ": 19, "hole_masses_by_direction_mₑ": {"in the ab plane": 16, "along c": 27}, "hole_density_of_states_mass_mₑ": 30, "effective_density_of_valence_states_at_300_K_per_cm3": 4e+21, "valence_top_at": "zone-boundary point k = (0.5, 0, 0.5)", "distance_to_the_next_valence_band_eV": 0.0}, "ground_state": {"method": "r²SCAN", "program": "dft", "energy_above_hull_meV_per_atom": 40, "magnetic_order": "none"}, "run_times": {"this_property": ["r²SCAN single point with band energies, 2 runs (13 atoms, 4×4×4 k-mesh): 12 s (bands at 59 k-points) and 13 s (bands at 38 k-points) on 4 vCPUs (Intel Xeon).", "r²SCAN single point with band energies, 4 runs (13 atoms, 4×4×4 k-mesh): from 8 s (bands at 104 k-points) to 14 s (bands at 320 k-points) on 16 vCPUs (Intel Xeon), summing to 44 s.", "BoltzTraP2, band interpolation and Boltzmann transport (13 atoms, 4 bands, 463 irreducible k-points): 24 s on 4 vCPUs (AMD EPYC).", "Together these used 15 vCPU-minutes."]}}